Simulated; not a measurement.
{"formula": "NaTi5Se8", "space_group": "C2/m", "property": "magnetic ordering temperature, exchange couplings and magnons", "method": {"name": "r²SCAN linear response, with a classical Monte Carlo", "program": "The DFT code and UppASD 6.0.2"}, "notes": ["The spins are turned slightly, with all the electrons free to relax, and the energy is mapped on E = −Σ J e·e over pairs of unit vectors, so a positive J favours parallel spins.", "The model leaves out anisotropy, which can hold a collinear order against a small gain.", "The Curie–Weiss temperature is much rougher than an ordering temperature, and can have the wrong sign where couplings compete.", "A coupling's neighbours are the number of such pairs that an atom of its first site has, on average.", "An element's sites are numbered as they come in the structure.", "The remaining notes are on the crystal's structure and ground state.", "Without a U, r²SCAN can turn an insulating sulfide or selenide with moments into a metal, as r²SCAN did GaV₄S₈ in our tests, though most such metals had no gap in HSE06 either.", "r²SCAN can give a metal moments that are too large, or that the real one lacks, and can choose the wrong order."], "caution": "Some of these results are doubtful; see the notes after them.", "values": {"curie_temperature_K": null, "mean_field_temperature_K": null, "curie_weiss_temperature_K": 366, "model_keeps_the_order": false, "magnon_bandwidth_meV": null, "mean_spins_with_what_they_induce_μB": {"Ti1": 0.7, "Ti2": 0.68, "Ti3": 0.98}, "chief_couplings": [{"pair": "Ti2–Ti3", "distance_Å": 3.27, "neighbours": 1, "J_meV": 2.8}, {"pair": "Ti2–Ti3", "distance_Å": 4.88, "neighbours": 2, "J_meV": 1.8}, {"pair": "Ti2–Ti3", "distance_Å": 4.88, "neighbours": 2, "J_meV": 0.7}, {"pair": "Ti2–Ti3", "distance_Å": 6.67, "neighbours": 1, "J_meV": 6.6}, {"pair": "Ti3–Ti3", "distance_Å": 3.27, "neighbours": 2, "J_meV": 77.8}, {"pair": "Ti3–Ti3", "distance_Å": 3.62, "neighbours": 2, "J_meV": -13.1}, {"pair": "Ti1–Ti2", "distance_Å": 3.38, "neighbours": 4, "J_meV": 14.7}, {"pair": "Ti1–Ti2", "distance_Å": 6.14, "neighbours": 4, "J_meV": -7.9}, {"pair": "Ti1–Ti1", "distance_Å": 3.62, "neighbours": 2, "J_meV": 5.8}, {"pair": "Ti2–Ti2", "distance_Å": 3.62, "neighbours": 2, "J_meV": 5.0}, {"pair": "Ti2–Ti2", "distance_Å": 5.71, "neighbours": 1, "J_meV": -32.1}, {"pair": "Ti2–Ti2", "distance_Å": 6.77, "neighbours": 2, "J_meV": 16.0}]}, "structure": {"cell": {"a": 18.872, "b": 3.623, "c": 9.08, "beta": 104.78}, "sites": [["Na", "2a", 0, 0, 0], ["Ti", "2d", 0, 0.5, 0.5], ["Ti", "4i", 0.1488, 0, 0.4812], ["Ti", "4i", 0.2097, 0, 0.8523], ["Se", "4i", 0.0748, 0, 0.6714], ["Se", "4i", 0.2616, 0, 0.3446], ["Se", "4i", 0.3403, 0, 0.0037], ["Se", "4i", 0.4185, 0, 0.6944]], "relaxed_in": "r²SCAN", "starting_structure": "a calculated one from the Materials Project"}, "ground_state": {"method": "r²SCAN", "program": "dft", "energy_above_hull_meV_per_atom": 16, "magnetic_order": "ferromagnetic", "kind_of_order_is_decided_in_this_method": false}, "notes_on_the_results": {"notes": ["In this calculation it is a metal.", "All of one atom's couplings add up to: Ti1 +43.1, Ti2 +37.4, Ti3 +136 meV. The model fades them out between 12 and 24 Å, and each sum is of the faded ones, though the chief couplings are given whole.", "Cooled in UppASD, the model ends in a spiral or canted state, 5.7 meV per spin below this order. That gain is 12.8% of the cooled state's energy. In that state the Ti1–Ti2 pairs at 3.38 Å that are parallel in this order have a mean cosine of +0.22, and the Ti2–Ti2 pairs at 5.71 Å that are parallel in this order have a mean cosine of −0.80.", "In a classical Monte Carlo (UppASD) the cooled state orders at 101 K, against 516 K in mean field. Since that state isn't the collinear order that was calculated, neither of its temperatures is given as a value. Couplings from small turns may not hold so far from the calculated order, so they suggest only that turning some spins would lower it. Moments this small change their size as they turn, which the model leaves out, so the temperatures may be wrong by a factor of two or more.", "The response is on a k-mesh of 405 points, with a smearing of 0.1 eV.", "A metal's distant couplings converge slowly. In our test on 142 metals of up to 16 atoms, by the force theorem, a k-mesh 1.5 times as fine, with the couplings faded out by 36 Å, changed the mean-field temperature by a median 1%. It changed those stiffnesses and magnon speeds that we would give as values by a median 3%, and one in ten by over 14%, and it reversed the order's stability against small turns in 9 of the metals.", "The remaining notes are on the crystal's structure and ground state.", "The magnetic order is undecided, since the lowest states are too close to rank with confidence."]}, "run_times": {"this_property": ["r²SCAN single point (14 atoms, 60 k-points, spin-polarised, light settings): 31 s on 4 vCPUs (AMD EPYC).", "r²SCAN single point with exchange couplings (14 atoms, 405 k-points, spin-polarised): 9.3 min on 16 vCPUs (Intel Xeon).", "UppASD, classical Heisenberg Monte Carlo temperature scan with the model's ground state (5 spins and 2,440 couplings per cell, supercells of some thousands of spins): 11 min on 2 vCPUs (AMD EPYC).", "Together these used 2.9 vCPU-hours."]}}